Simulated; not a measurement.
{"formula": "CePaCo2P2", "space_group": "P-3m1", "property": "plasma frequency and Fermi velocity", "method": {"name": "r²SCAN", "program": "The DFT code and BoltzTraP2 26.3.1", "known_error": "In our tests on 28 metals, its plasma frequencies missed the measured ones by 13% in the median and were mostly too high, most of all in the magnets Fe and FeSn, at 1.7 and 2.6 times the measured."}, "notes": ["BoltzTraP2 interpolated the bands from 147 irreducible k-points. The sums over the Fermi surface are at 300 K, without spin–orbit coupling. The plasma frequency is Drude's, unscreened. All electrons are taken to have one mean free path λ, which isn't calculated. Correlations that make electrons heavier are left out.", "In reality an actinide's 5f bands are much changed by spin–orbit coupling and by correlation, which are left out, so these figures are only a rough guide wherever those bands reach the Fermi level.", "These are the figures of the magnetic order that is given, and can change much with that order.", "Where Ce's 4f states lie at the Fermi level, their correlation can make the real velocity and plasma frequency far lower.", "The remaining notes are on the crystal's structure and ground state.", "Few compounds of Pa have been made, so a missing competing phase is likelier than usual.", "r²SCAN leaves the 4f electron of trivalent Ce at the Fermi level, which can make an insulator a metal. A partly filled 4f shell has several states in r²SCAN, and a calculation can end in one that is up to 0.1 eV per atom above the lowest. r²SCAN puts the magnetic metals Cr, Fe and Co too low in energy beside many of their compounds, so one that has been made can seem unstable, most of all where that element is among its competing phases.", "DFT can miss strong correlation in the 5f bands of protactinium, so the real states at the Fermi level may be quite different.", "r²SCAN can give a metal moments that are too large, or that the real one lacks, and can choose the wrong order."], "structure": {"cell": {"a": 3.88, "c": 7.811}, "sites": [["Ce", "1a", 0, 0, 0], ["Pa", "1b", 0, 0, 0.5], ["Co", "2d", "1/3", "2/3", 0.2827], ["P", "2d", "1/3", "2/3", 0.7555]], "relaxed_in": "r²SCAN", "starting_structure": "a calculated one from the Alexandria database"}, "values": {"plasma_frequency_eV": 1.33, "rms_fermi_velocity_1e5_m_per_s": 1.76, "resistivity_times_mean_free_path_1e-16_ohm_m2": 54.7, "lowest_plasma_frequency_eV": 1.32, "highest_plasma_frequency_eV": 1.33, "resistivity_times_mean_free_path_along_best_axis_1e-16_ohm_m2": 51.0, "resistivity_times_mean_free_path_along_worst_axis_1e-16_ohm_m2": 64.2}, "ground_state": {"method": "r²SCAN", "program": "dft", "energy_above_hull_meV_per_atom": 14, "magnetic_order": "antiferromagnetic"}, "notes_on_the_results": {"notes": ["The plasma frequency is 1.33 eV in the ab plane and 1.32 along c, with a root mean square of 1.33. On their own k-mesh, these sums have 0.37 states per eV and atom at the Fermi level.", "The resistivity times λ is 51.0 × 10⁻¹⁶ Ω m² in the ab plane and 64.2 along c, with a harmonic mean of 54.7."]}, "run_times": {"this_property": ["r²SCAN single point with band energies, 3 runs (12 atoms, 676 k-points, spin-polarised): from 40 s (bands at 50 k-points) to 90 s (bands at 320 k-points) on 16 vCPUs (Intel Xeon), summing to 3.1 min.", "BoltzTraP2, band interpolation and Boltzmann transport, 2 runs (12 atoms, 28 bands): 8 s (50 irreducible k-points) and 8 s (147 irreducible k-points) on 4 vCPUs (AMD EPYC).", "Together these used 51 vCPU-minutes."]}}